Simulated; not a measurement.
{"series": "Mo(C6H6)* → Mo* + C6H6* (C6H6 is benzene, C6H6), on the clean faces of conductors", "what_changes": "the face", "about": "These values are gathered from the members' own records, and the series may have further members that aren't given here. A pair of members is compared in the methods that have both. The methods disagree on it if two put it in opposite orders, each by more than any stated margin, and it's otherwise too close to tell if one is within that margin. Signs are counted likewise. A percentage is null where the mean size is within the margin. Agreement between methods doesn't show that they're right.", "quantities": [{"quantity": "the reaction's energy, in eV", "methods_and_checks": ["Plane-wave PAW DFT. rev-vdW-DF2 made the structures and vibrations, from starts that learned potentials proposed, and r²SCAN+rVV10, optB88-vdW and RPBE are single points on those structures. optB88-vdW is close kin to rev-vdW-DF2, so their agreement shows little, and RPBE has no dispersion, so it binds large fragments too weakly. A star marks what is adsorbed. Each fragment is alone in its cell on a clean face, where a film that grows is crowded and rough. Energies are electronic, with no zero-point energy unless they say so. Against 9 binding energies of H, O and small molecules on Ru, Rh and Ir, derived from measurements, the mean absolute error was 0.33 eV (29% of the mean size) in rev-vdW-DF2, 0.49 (43%) in r²SCAN+rVV10, 0.33 (29%) in optB88-vdW and 0.29 (25%) in RPBE. In rev-vdW-DF2, all of them were too strong. RPBE's error is mostly that of NH₃ and two alkanes, which it binds too weakly or not at all. In rev-vdW-DF2, 7 differences between them of over 0.2 eV (0.61 on average) were 25% off, and 100% had the right sign. So rev-vdW-DF2 missed our pass mark (0.2 eV and 25%, with differences under 50% off and 85% right in sign). Trends between faces are barely tested. No measured case had a halogen, a precursor or a large ligand, or was on Mo or a compound. In all 26 whole reactions that were checked against tabulated enthalpies (of metal halides, carbonyls and RuO₄), all four methods put the way from the gaseous precursor to the film too far uphill, by a mean 1.6 to 1.9 eV a molecule (47% to 57% of the mean size). Their spread doesn't show this error, and how it's shared among the steps is unknown."], "members": [{"member": "Mo(110)", "note": "Mo(C6H6)* has a ring that lies on the slab, and holds its Mo by only one carbon, so it's well on the way to splitting.", "rev-vdW-DF2": 0.02, "r²SCAN+rVV10": 0.02, "optB88-vdW": -0.05, "RPBE": -0.11}, {"member": "Mo(111)", "rev-vdW-DF2": 0.44, "r²SCAN+rVV10": 0.46, "optB88-vdW": 0.49, "RPBE": 0.84}, {"member": "Mo(321)", "note": "Mo(C6H6)* has a ring that lies on the slab, and holds its Mo by only one carbon, so it's well on the way to splitting.", "rev-vdW-DF2": 0.14, "r²SCAN+rVV10": 0.16, "optB88-vdW": 0.1, "RPBE": 0.03}, {"member": "Mo₃Si(110)", "rev-vdW-DF2": 1.83, "r²SCAN+rVV10": 1.96, "optB88-vdW": 1.64, "RPBE": 1.53}, {"member": "Mo₅Si₃(110)", "rev-vdW-DF2": 2.45, "r²SCAN+rVV10": 2.55, "optB88-vdW": 2.47, "RPBE": 2.66}, {"member": "hexagonal MoSi₂(10-11)", "rev-vdW-DF2": 1.94, "r²SCAN+rVV10": 2.29, "optB88-vdW": 1.67, "RPBE": 1.64}, {"member": "tetragonal MoSi₂(110)", "rev-vdW-DF2": 1.71, "r²SCAN+rVV10": 1.92, "optB88-vdW": 1.56, "RPBE": 1.77}, {"member": "tetragonal MoSi₂(112)", "rev-vdW-DF2": 1.73, "r²SCAN+rVV10": 1.85, "optB88-vdW": 1.58, "RPBE": 1.64}, {"member": "β-Mo₂N(001)", "rev-vdW-DF2": -0.17, "r²SCAN+rVV10": -0.12, "optB88-vdW": -0.19, "RPBE": 0.4}], "agreement": {"margin": 0.05, "all methods but RPBE": {"on_each_member's_sign": {"agree": 8, "disagree": 0, "too_close_to_tell": 1}, "on_each_pair's_order": {"agree": 33, "disagree": 0, "too_close_to_tell": 3}}, "all methods": {"on_each_member's_sign": {"agree": 6, "disagree": 1, "too_close_to_tell": 2}, "on_each_pair's_order": {"agree": 28, "disagree": 5, "too_close_to_tell": 3}}, "r²SCAN+rVV10 against rev-vdW-DF2": {"on_each_member's_sign": {"agree": 8, "disagree": 0, "too_close_to_tell": 1}, "on_each_pair's_order": {"agree": 34, "disagree": 0, "too_close_to_tell": 2}, "mean_difference": 0.111, "mean_absolute_difference_as_percent_of_the_mean_size": 9.6, "mean_absolute_difference_in_changes_between_members_as_percent_of_their_mean_size": 10.8}, "optB88-vdW against rev-vdW-DF2": {"on_each_member's_sign": {"agree": 8, "disagree": 0, "too_close_to_tell": 1}, "on_each_pair's_order": {"agree": 34, "disagree": 0, "too_close_to_tell": 2}, "mean_difference": -0.0911, "mean_absolute_difference_as_percent_of_the_mean_size": 9.2, "mean_absolute_difference_in_changes_between_members_as_percent_of_their_mean_size": 10.9}, "RPBE against rev-vdW-DF2": {"on_each_member's_sign": {"agree": 6, "disagree": 1, "too_close_to_tell": 2}, "on_each_pair's_order": {"agree": 29, "disagree": 5, "too_close_to_tell": 2}, "mean_difference": 0.0344, "mean_absolute_difference_as_percent_of_the_mean_size": 20.8, "mean_absolute_difference_in_changes_between_members_as_percent_of_their_mean_size": 30.8}}}, {"quantity": "the barrier, as the rise from the reactants to the highest of them, the top and the products, in eV", "methods_and_checks": ["Plane-wave PAW DFT. rev-vdW-DF2 made the structures and vibrations, from starts that learned potentials proposed, and r²SCAN+rVV10, optB88-vdW and RPBE are single points on those structures. optB88-vdW is close kin to rev-vdW-DF2, so their agreement shows little, and RPBE has no dispersion, so it binds large fragments too weakly. A star marks what is adsorbed. Each fragment is alone in its cell on a clean face, where a film that grows is crowded and rough. Energies are electronic, with no zero-point energy unless they say so. Against 15 barriers of small molecules on Ru, Rh, Ir and NiAl, derived from measurements (three are those of functionals that match molecular beams, one of them RPBE), the mean absolute error was 0.41 eV (46% of the mean size) in rev-vdW-DF2, 0.50 (55%) in r²SCAN+rVV10, 0.35 (39%) in optB88-vdW and 0.16 (18%) in RPBE. On average rev-vdW-DF2 put the 7 from the gas 0.56 eV (77%) too low, the 5 splittings on the surface 0.29 eV (31%) too low and the 3 recombinations 0.28 eV (22%) too high. In rev-vdW-DF2, 29 differences between them of over 0.2 eV (0.87 on average) were 58% off, and 86% had the right sign. So rev-vdW-DF2 missed our pass mark (0.2 eV and 25%, with differences under 50% off and 85% right in sign). RPBE met it. Trends between faces are barely tested. No measured case had a halogen, a precursor or a large ligand, or was on Mo or a silicide. In all 26 whole reactions that were checked against tabulated enthalpies (of metal halides, carbonyls and RuO₄), all four methods put the way from the gaseous precursor to the film too far uphill, by a mean 1.6 to 1.9 eV a molecule (47% to 57% of the mean size). Their spread doesn't show this error, and how it's shared among the steps is unknown."], "members": [{"member": "Mo(110)", "note": "Mo(C6H6)* has a ring that lies on the slab, and holds its Mo by only one carbon, so it's well on the way to splitting.", "rev-vdW-DF2": 0.38, "r²SCAN+rVV10": 0.43, "optB88-vdW": 0.31, "RPBE": 0.3}, {"member": "Mo(111)", "note": "The Mo–C distance is already 2.83 Å in the minimum before this saddle, which is past what counts as a bond. On a rigid slab the saddle has no imaginary mode, so its lowest one is left out of the rates.", "rev-vdW-DF2": 0.93, "r²SCAN+rVV10": 0.95, "optB88-vdW": 0.97, "RPBE": 1.34}, {"member": "Mo(321)", "note": "Mo(C6H6)* has a ring that lies on the slab, and holds its Mo by only one carbon, so it's well on the way to splitting.", "rev-vdW-DF2": 0.43, "r²SCAN+rVV10": 0.52, "optB88-vdW": 0.36, "RPBE": 0.33}, {"member": "Mo₃Si(110)", "rev-vdW-DF2": 2.46, "r²SCAN+rVV10": 2.66, "optB88-vdW": 2.45, "RPBE": 2.87}, {"member": "Mo₅Si₃(110)", "note": "On the lowest proposed path DFT couldn't converge this step's saddle, so the barrier is only an estimate, which may be too high or too low.", "rev-vdW-DF2": 2.54, "r²SCAN+rVV10": 2.65, "optB88-vdW": 2.47, "RPBE": 2.66}, {"member": "hexagonal MoSi₂(10-11)", "note": "On a rigid slab the saddle has no imaginary mode, so its lowest one is left out of the rates. ", "rev-vdW-DF2": 2.9, "r²SCAN+rVV10": 2.96, "optB88-vdW": 2.85, "RPBE": 2.88}, {"member": "tetragonal MoSi₂(110)", "r²SCAN+rVV10": 2.14, "optB88-vdW": 1.82, "RPBE": 2.01}, {"member": "tetragonal MoSi₂(112)", "note": "On the lowest proposed path DFT couldn't converge this step's saddle, so the barrier is only an estimate, which may be too high or too low.", "rev-vdW-DF2": 2.14, "r²SCAN+rVV10": 2.29, "optB88-vdW": 1.9, "RPBE": 1.72}, {"member": "β-Mo₂N(001)", "rev-vdW-DF2": 0.63, "r²SCAN+rVV10": 0.67, "optB88-vdW": 0.57, "RPBE": 1.17}]}]}